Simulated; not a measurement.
{"formula": "Ta4Mo3", "space_group": "I4/mmm", "property": "relaxed structure and formation energy", "method": {"name": "r²SCAN", "program": "dft", "known_error": "On alloys and other crystals with few anions or none in our tests, it missed measured formation enthalpies by 0.05 eV per atom and volumes by 1.5% on average. Its competing phases and elements may have used one too. Put on one zero, their energies agreed within 0.13 meV per atom in nine of ten, but about one magnetic run in fifty ended in another state."}, "notes": ["A learned potential took the relaxation's first steps, and DFT finished it. No distortion of lower symmetry was looked for, except any that an order of spins or orbitals brings, so the crystal may be unstable against one.", "The values with spin–orbit coupling rest on a further run, with no atom moved. All the others leave it out.", "The hull is built from a list of measured and predicted phases of these elements, in the same method. Most of those were relaxed by a learned potential and then loosely by DFT, which in a few left the potential's cell as it was.", "In our tests the cohesive energies of 22 transition metals missed by 0.4 eV per atom on average, and a compound carries its elements' errors in proportion.", "The states at the Fermi level are averaged over about 0.1 eV.", "A label such as Ta1 counts that element's sites, in the structure's order.", "The formation energy is relative to bcc Ta and bcc Mo."], "structure": {"cell": {"a": 3.227, "c": 22.613}, "sites": [["Ta", "4e", 0, 0, 0.289], ["Ta", "4e", 0, 0, 0.4293], ["Mo", "2a", 0, 0, 0], ["Mo", "4e", 0, 0, 0.1424]], "relaxed_in": "r²SCAN", "before_relaxation": {"source": "a calculated one from the Alexandria database", "space_group": "I4/mmm", "cell": {"a": 3.236, "c": 22.773}, "sites": [["Ta", "4e", 0, 0, 0.2888], ["Ta", "4e", 0, 0, 0.4292], ["Mo", "2a", 0, 0, 0], ["Mo", "4e", 0, 0, 0.1424]]}}, "values": {"formation_energy_eV_per_atom": -0.179, "energy_above_hull_meV_per_atom": 3, "cohesive_energy_eV_per_atom": 7.14, "band_gap_eV": 0.0, "states_at_fermi_level_per_eV_per_atom": 0.88, "unenhanced_sommerfeld_coefficient_mJ_per_K2_per_mol_of_atoms": 2.07, "density_g_per_cm3": 14.27, "volume_Å3_per_atom": 16.82, "magnetic_order": "none", "formation_energy_with_spin_orbit_eV_per_atom": -0.188, "band_gap_with_spin_orbit_eV": 0.0, "states_at_fermi_level_with_spin_orbit_per_eV_per_atom": 0.86, "dimensions_of_bonding": 3, "is_polar": false, "nearest_neighbours_Å": {"Ta–Mo": 2.76}, "neighbours": {"Ta1": "5 Mo (4 at 2.76 and 1 at 3.32 Å) and 9 Ta (4 at 2.89, 1 at 3.17 and 4 at 3.23 Å)", "Ta2": "8 Mo (4 at 2.79 and 4 at 2.80 Å) and 6 Ta (1 at 3.17, 1 at 3.20 and 4 at 3.23 Å)", "Mo1": "8 Ta at 2.79 Å and 6 Mo (2 at 3.22 and 4 at 3.23 Å)", "Mo2": "9 Ta (4 at 2.76, 4 at 2.80 and 1 at 3.32 Å) and 5 Mo (1 at 3.22 and 4 at 3.23 Å)"}, "lowest_mixture_of_other_formulas": [{"formula": "Ta3Mo2", "space_group": "R-3m", "share_of_atoms": 0.714, "formation_energy_eV_per_atom": -0.177, "structure_is_from": "Alexandria"}, {"formula": "TaMo", "space_group": "Pm-3m", "share_of_atoms": 0.286, "formation_energy_eV_per_atom": -0.199, "structure_is_from": "OQMD"}], "energy_above_that_mixture_meV_per_atom": 3}, "notes_on_the_results": {"notes": ["Another structure of this formula, one from Alexandria in space group C2/m, lies 1 meV per atom below the crystal, which counts as a tie, and has nearly the same volume.", "The relaxed crystal is itself among the listed phases, one from Alexandria.", "No lower state came from starting with parallel or opposed spins."]}, "run_times": {"relaxation_and_ground_state": ["The learned potential PET-MAD, first guess at the structure, which DFT may not use (7 atoms): 9 s on 4 vCPUs (AMD EPYC).", "r²SCAN single point, 19 runs: from 7 s (7 atoms, 256 k-points, light settings) to 21 s (14 atoms, 128 k-points, spin-polarised, light settings) on 4 vCPUs (AMD EPYC), summing to 3.6 min.", "r²SCAN single point (14 atoms, 196 k-points, spin-polarised, light settings): 10 s on 16 vCPUs (AMD EPYC).", "r²SCAN relaxation (7 atoms, 324 k-points, 5 steps): 12 s on 4 vCPUs (AMD EPYC).", "r²SCAN single point with band energies (7 atoms, 400 k-points, bands at 157 k-points): 13 s on 4 vCPUs (AMD EPYC).", "r²SCAN single point with density of states (7 atoms, 243 k-points, 1,944-point k-mesh for the density of states): 11 s on 4 vCPUs (AMD EPYC).", "r²SCAN+SOC single point with density of states (7 atoms, 243 k-points, 1,944-point k-mesh for the density of states): 31 s on 16 vCPUs (Intel Xeon).", "Together these used 29 vCPU-minutes."]}}